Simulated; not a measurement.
{"formula": "C20H28Na2O26Zn", "space_group": "C2/m", "property": "spin–orbit splittings at the band edges", "method": {"name": "r²SCAN with spin–orbit coupling", "program": "dft", "known_error": "In our tests on 11 semiconductors with no atom heavier than tellurium, r²SCAN's split-off energies were typically 5% under the measured ones (in Carrier and Wei, arXiv:cond-mat/0403409), while its gaps are usually too narrow, and its spin splittings have had only one test against measurement (Sakano et al., arXiv:1205.3005)."}, "notes": ["The bands, and so the gap, were made self-consistent with spin–orbit coupling, with no atom moved.", "The crystal has an inversion, which with time reversal keeps every level twofold, so no band's spins are split.", "Coordinates of k are in the reciprocal axes of the conventional cell.", "The remaining notes are on the crystal's structure and ground state.", "The gap in r²SCAN+rVV10 is typically 20 to 30% too narrow, by our tests."], "structure": {"cell": {"a": 6.992, "b": 20.226, "c": 10.229, "beta": 101.96}, "sites": [["Na", "4i", 0.3166, 0, 0.327], ["Zn", "2a", 0, 0, 0], ["H", "4h", 0, 0.1258, 0.5], ["H", "4h", 0, 0.3664, 0.5], ["H", "8j", 0.0832, 0.3727, 0.0635], ["H", "8j", 0.0883, 0.1301, 0.0607], ["H", "8j", 0.1035, 0.0391, 0.7765], ["H", "8j", 0.1302, 0.461, 0.94], ["H", "8j", 0.2169, 0.2486, 0.1582], ["H", "8j", 0.2251, 0.4617, 0.3993], ["C", "4h", 0, 0.1791, 0.5], ["C", "4h", 0, 0.3129, 0.5], ["C", "8j", 0.101, 0.2111, 0.6141], ["C", "8j", 0.1005, 0.281, 0.6142], ["C", "8j", 0.2005, 0.1645, 0.7233], ["C", "8j", 0.1983, 0.3286, 0.7218], ["O", "4g", 0, 0.1011, 0], ["O", "4g", 0, 0.4025, 0], ["O", "4i", 0.0346, 0, 0.7999], ["O", "4i", 0.3012, 0, 0.0868], ["O", "4i", 0.3274, 0, 0.5625], ["O", "8j", 0.1963, 0.1042, 0.6991], ["O", "8j", 0.1963, 0.3879, 0.6985], ["O", "8j", 0.2161, 0.1943, 0.1618], ["O", "8j", 0.2148, 0.3121, 0.1637]], "relaxed_in": "r²SCAN+rVV10", "starting_structure": "a measured one from the Crystallography Open Database"}, "values": {"r²SCAN_gap_without_the_coupling_eV": 2.87, "r²SCAN_gap_with_the_coupling_eV": 2.87, "valence_top_at": "Γ", "conduction_bottom_at": "zone-boundary point k = (0, 0, 0.5)", "valence_spin_splitting_meV": 0, "valence_spin_splitting_coefficient_α_eV_Å": 0, "conduction_spin_splitting_meV": 0, "conduction_spin_splitting_coefficient_α_eV_Å": 0}, "ground_state": {"method": "r²SCAN+rVV10", "program": "dft", "energy_above_hull_meV_per_atom": 89, "magnetic_order": "none"}, "notes_on_the_results": {"notes": ["Without the coupling, neither edge is a threefold level that lies clear of the other bands, so no split-off energy is given.", "The remaining notes are on the crystal's structure and ground state.", "Its volume ends 5% smaller than in the measured structure from which it began. The calculation leaves out thermal and zero-point expansion."]}, "run_times": {"this_property": ["r²SCAN single point, 2 runs (77 atoms): 10 s (16 k-points) and 18 s (60 k-points) on 16 vCPUs (AMD EPYC).", "r²SCAN single point with band energies, 2 runs (77 atoms, 16 k-points): 14 s (bands at 21 k-points) and 43 s (bands at 63 k-points) on 16 vCPUs (AMD EPYC).", "r²SCAN+SOC single point with band energies (77 atoms, 16 k-points, with a search for the band edges over many further k-points): 46 s on 16 vCPUs (AMD EPYC).", "Together these used 35 vCPU-minutes."]}}